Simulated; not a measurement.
{"formula": "PdIn2", "space_group": "Fddd", "property": "orbital make-up of the electronic states", "method": {"name": "r²SCAN, with Löwdin's projections of the states", "program": "our DFT code", "known_error": "In our tests on 61 crystals, our DFT code and VASP agreed within 0.05 eV on a centre and 1 point on a share nine times in ten, but another choice of orbitals often changes a share by 10 to 60% of itself, and typically moves a centre by 0.1 eV, or by 0.3 for an early metal's d and 0.7 for a metal's p."}, "notes": ["Our DFT code projects the states on free atoms' orbitals, made orthogonal by Löwdin's method, and our own script averages over energy, so counts and shares are approximate.", "A shell's centre is the mean energy of the middle 80% of its filled states, over all its element's atoms, and its marks are the means around their 10% and 90% points. Its count includes its share of the bonds, so a formally empty shell has one too.", "Energies are from the Fermi level, and states are counted down to −12 eV, or −17 for In 5s and In 5p. A shell may have gaps between its marks, so its centre is a mean and needn't be a level. Weight in a distant band can pull a mark far out, and the centre too.", "Densities of states are of both spins, and are converged to about 5%, except beside narrow peaks and in dips. Those at the Fermi level are averaged over about 0.1 eV, so beside a steep edge they take in its tail.", "The rest of the states lies in shells that aren't named, such as most elements' outer s, or in no orbital, as between the atoms. Most metals' empty p shells aren't projected on, so their neighbours' counts and shares take in part of that weight.", "These states are calculated without spin–orbit coupling, which would split In 5p.", "The remaining notes are on the crystal's structure and ground state.", "The crystal's relaxation began in space group C2/c with 12 atoms in the primitive cell, and ended within 0.03 Å of the higher symmetry of space group Fddd."], "values": {"filled_shells": {"Pd 4d": {"electrons_per_atom": 9.3, "centre_eV": -3.48, "lower_mark_eV": -5.0, "upper_mark_eV": -2.0}, "In 5s": {"electrons_per_atom": 1.2, "centre_eV": -5.31, "lower_mark_eV": -8.6, "upper_mark_eV": -1.2}, "In 5p": {"electrons_per_atom": 1.9, "centre_eV": -3.57, "lower_mark_eV": -7.7, "upper_mark_eV": -0.6}}, "states_at_the_fermi_level_per_eV_per_atom": 0.31, "mean_states_per_eV_per_atom_in_ranges_from_the_fermi_level": {"−1.5 to 0 eV": 0.41, "−0.3 to 0 eV": 0.35, "0 to 0.3 eV": 0.3, "0 to 1.5 eV": 0.33}, "shares_at_the_fermi_level_percent": {"In 5p": 59, "Pd 4d": 18, "In 5s": 18, "the rest": 5}, "states_at_the_fermi_level_per_eV_per_atom_of_its_element": {"Pd 4d": 0.17, "In 5s": 0.082, "In 5p": 0.28}}, "structure": {"origin_choice": 2, "cell": {"a": 5.436, "b": 10.016, "c": 18.063}, "sites": [["Pd", "16g", 0.125, 0.125, 0.2533], ["In", "16f", 0.125, 0.284, 0.125], ["In", "16g", 0.125, 0.125, 0.5416]], "relaxed_in": "r²SCAN", "starting_structure": "a calculated one from the Alexandria database"}, "ground_state": {"method": "r²SCAN", "program": "our DFT code", "energy_above_hull_meV_per_atom": 42, "magnetic_order": "none"}, "notes_on_the_results": {"notes": ["Within 1.5 eV of the Fermi level the density of states, per eV and atom and averaged over about 0.1 eV, is highest (0.47) at −1.10 eV. Within 1.5 eV of the Fermi level it is lowest (0.29) at +0.15 eV.", "The remaining notes are on the crystal's structure and ground state.", "Another structure of this formula, one built by analogy with a form of PtIn₂, in space group Fm-3m, lies 33 meV per atom below the crystal."]}, "run_times": {"this_property": ["Our DFT code, r²SCAN single point with density of states (12 atoms, 448 k-points, 2,548-point k-mesh for the density of states): 3.4 min on 16 vCPUs (Intel Xeon)."]}}